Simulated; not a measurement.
{"formula": "La3Te4Br", "space_group": "Pnma", "property": "refractive index and optical absorption", "method": {"name": "r²SCAN+rVV10 by independent particles, moved to HSE06's gap, without excitons, local fields, phonons or spin–orbit coupling", "program": "dft", "known_error": "In our test on PbTe, whose gap spin–orbit coupling nearly closes, this method falsely made it a solar cell of 28% efficiency."}, "notes": ["The remaining notes are on the crystal's structure and ground state.", "The ground state's band edges weren't searched for again with spin–orbit coupling, so its gap with that may be too wide. The ground state's two gaps alone don't show whether spin–orbit coupling has inverted the bands.", "With spin–orbit coupling a gap in r²SCAN+rVV10 is usually too narrow, unless the bands are inverted, so it needn't be nearer the real one than the gap without."], "caution": "Some of these results are doubtful; see the notes after them.", "structure": {"cell": {"a": 16.434, "b": 4.393, "c": 14.335}, "sites": [["La", "4c", 0.1194, 0.25, 0.2506], ["La", "4c", 0.1323, 0.25, 0.5745], ["La", "4c", 0.3742, 0.25, 0.4104], ["Te", "4c", 0.2172, 0.25, 0.0485], ["Te", "4c", 0.2322, 0.25, 0.7777], ["Te", "4c", 0.4275, 0.25, 0.919], ["Te", "4c", 0.476, 0.25, 0.6131], ["Br", "4c", 0.4323, 0.25, 0.203]], "relaxed_in": "r²SCAN+rVV10", "starting_structure": "a calculated one from the Materials Project"}, "values": {"refractive_index_at_long_wavelengths": 3.02, "electronic_permittivity": 9.1, "refractive_index_at_589_nm": 3.35, "refractive_index_at_589_nm_by_polarisation": {"along a": 3.35, "along b": 3.32, "along c": 3.38}, "birefringence_at_long_wavelengths": 0.052, "birefringence_at_589_nm": 0.068, "abbe_number": null, "onset_of_direct_absorption_at_1_per_μm_eV": 1.27, "onset_above_band_gap_eV": 0.79, "onset_of_direct_absorption_at_10_per_μm_eV": 2.47, "direct_absorption_at_589_nm_per_μm": 6.1, "efficiency_of_an_ideal_solar_cell_0.5_μm_thick_by_direct_absorption_percent": 8.5}, "ground_state": {"method": "r²SCAN+rVV10", "program": "dft", "energy_above_hull_meV_per_atom": 0, "magnetic_order": "none"}, "notes_on_the_results": {"notes": ["Spin–orbit coupling takes much of HSE06's gap, so this spectrum, which lacks it, may be far from the real one.", "Every transition is moved up by 0.24 eV, which makes the least direct gap 0.48 eV, as in HSE06. That is also its band gap.", "The transition across r²SCAN+rVV10's least direct gap, at Γ, is forbidden or nearly so: its Kane energy 2|p|²/m is under 0.01 eV. The first transition at that point whose mean Kane energy is 1 eV or more lies 0.98 eV higher.", "Direct absorption that is under 1 per μm, but can still matter in a thick piece, begins at the least direct gap of 0.48 eV.", "Some polarisation reaches 1 per μm at 1.23 eV, and at 1.46 eV all of them do, a spread of 0.23 eV. By axis, it is first reached at 1.23 eV along a, 1.27 eV along b and 1.46 eV along c.", "Up to 7 eV, the mean ε₂, smoothed by 0.1 eV, has a peak of 12 at 4.9 eV.", "Light of 589 nm lies above the direct gap, so the index there is the real part of a complex one, which we haven't tested and which can change fast with the wavelength. The mean index rises by 0.3959 from 656 to 486 nm, for an Abbe number of 5.9, which doesn't count, since the crystal absorbs at or near those wavelengths.", "Sunlight (AM1.5G) offers 66.8 mA/cm² above the band gap of 0.48 eV, of which a film 500 nm thick on a mirror, with no reflection at its front, absorbs 42.9. With only the radiative loss of a perfect absorber with that gap, a film's efficiency would be 8.5%. That is as uncertain as the absorption near the edge.", "The shift exceeds the gap that it corrects, so the strength of the absorption near the edge is uncertain. If p, d or f levels of Te form a band edge, spin–orbit coupling mixes them, which can brighten a weak or forbidden transition, though not one that parity forbids, and can shrink the spread between polarisations. r²SCAN+rVV10 misplaces the f levels of La, so the transitions from or to them are unreliable.", "Spin–orbit coupling, which is left out, narrows the least direct gap by 0.20 eV, and may move the onsets by as much. The absorption at 589 nm could then be much stronger. A solar cell's efficiency could be far from this one.", "Spin–orbit coupling may invert these bands, which would make this spectrum's edge false.", "The onsets share the error of HSE06's gap. In our tests on 27 semiconductors to which it gave under 1 eV, HSE06 missed the measured gap by 0.2 eV on average.", "The remaining notes are on the crystal's structure and ground state.", "In r²SCAN+rVV10, a gap as narrow as this crystal's is often half the real one, or less."]}, "run_times": {"this_property": ["HSE06 single point with band energies, 2 runs (32 atoms, 6 k-points): 74 s (bands at 4 k-points) and 91 s (bands at 3 k-points) on 32 vCPUs (Intel Xeon).", "r²SCAN+rVV10 single point with independent-particle optics (32 atoms, 40 k-points, 20-point k-mesh for the optics, 530 bands, k·p interpolation between the k-points): 2.8 min on 16 vCPUs (AMD EPYC).", "r²SCAN+rVV10 single point with independent-particle optics (32 atoms, 40 k-points, 1 k-point for the optics, 186 empty bands): 81 s on 16 vCPUs (AMD EPYC).", "Together these used 2.6 vCPU-hours."]}}